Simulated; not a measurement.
{"formula": "Sr6YRh(BO3)6", "space_group": "R-3", "property": "point defect", "of": {"defect": "Rh on Y's site"}, "method": {"name": "r²SCAN supercell at one k-point, searched from several starting structures in PBEsol, corrected for its size, and set against HSE06's band edges", "program": "VASP 6.6.1, with our DFT code for the band edges and the permittivity, and pydefect 0.10.1 for the correction"}, "notes": ["Charges from +2 to −2 were calculated, in a supercell of 128 atoms whose images lie 12.2 Å apart. There, at one mean-value k-point, away from Γ, VASP relaxed 15 defect structures with PBEsol, and then, with r²SCAN, the best at each charge that the defect held. A relaxation stops, often at its first step in the second functional, once it is predicted to gain under 4 meV more in the first or 8 meV in the second, and that gain is counted. One that runs out of steps may have up to 50 meV left. The size correction (after Kumagai and Oba) uses a static permittivity of 10.1 to 10.3 by axis.", "An electron that might trap itself beside it wasn't sought. Only the nearest neighbours are listed, so longer bonds may be left out.", "The remaining notes are on the crystal's structure and ground state.", "In our tests on compounds of Rh, Ir, Pd, Pt or Au with oxygen or a halogen, the gap in r²SCAN was typically 30 to 50% narrower than HSE06's, which may itself be too wide."], "caution": "Some of these results are doubtful; see the notes after them.", "values": {"stable_charges": null, "transition_levels": null, "formation_energy_with_fermi_level_at_valence_band_top_eV": null, "formation_energy_with_fermi_level_in_mid_gap_eV": null}, "structure": {"cell": {"a": 12.231, "c": 9.116}, "sites": [["Sr", "18f", 0.0427, 0.4708, 0.3034], ["Y", "3a", 0, 0, 0], ["Rh", "3b", 0, 0, 0.5], ["B", "18f", 0.0562, 0.1928, 0.2408], ["O", "18f", 0.0071, 0.2631, 0.1873], ["O", "18f", 0.0322, 0.8726, 0.1534], ["O", "18f", 0.0419, 0.1631, 0.3895]], "relaxed_in": "r²SCAN", "starting_structure": "a calculated one from the Materials Cloud three-dimensional crystals database, as copied in the data set Massive Atomic Diversity"}, "ground_state": {"method": "r²SCAN", "program": "our DFT code", "energy_above_hull_meV_per_atom": 0, "magnetic_order": "none"}, "notes_on_the_results": {"notes": ["The band edges are HSE06's, by our DFT code, 4.4 eV apart. Aligned by the mean electrostatic potential, HSE06's valence-band top lies 1.10 eV below r²SCAN's, and its conduction-band bottom 0.54 eV above r²SCAN's, whose gap is 2.75 eV with the supercell's settings. Unless it is said below, a deep level stays put while those edges move, so its depth changes by that edge's shift.", "The defect's levels aren't settled, since at a charge of +2 a run didn't finish or didn't settle.", "The study goes on without counting those runs of the defect, so none of the numbers below is settled. As the Fermi level rises through the gap, the defect's charge goes from +1 to 0, then −1. (+1/0) lies 1.10 eV above the valence-band top and 3.30 eV below the conduction-band bottom. (0/−1) lies 3.31 eV above the valence-band top and 1.08 eV below the conduction-band bottom.", "At a charge of 0, it has 6 O at 2.10 Å, where Y had 6 O at 2.27 Å. At a charge of −1, with one unpaired electron and 86% of the atoms' spin on one Rh, it has 6 O at 2.16 to 2.44 Å, where Y had 6 O at 2.27 Å. At a charge of +1, with one unpaired electron and 56% of the atoms' spin on one Rh, it has 6 O at 2.04 Å, where Y had 6 O at 2.27 Å.", "Formation energy, not settled: 0.04 eV with the Fermi level in mid-gap (−1.06 eV at the valence-band top and −1.04 eV at the conduction-band bottom), under the conditions of growth that favour the defect most, with chemical potentials, counted from the elements at 0 K, of 0.00 eV for Rh and −8.39 eV for Y, in equilibrium with elemental Rh, solid Sr₃(BO₃)₂ from the Materials Project, solid Sr₃Rh₁₆O₃₂ from the Materials Project and solid SrB₂O₄ (structure by analogy). Under the conditions that favour it least, it costs 1.17 eV more. Where the energy is below zero, the defect would form until it had moved the Fermi level.", "At a charge of +1 the defect can capture an electron from the conduction-band bottom, which frees 3.30 eV. Its luminescence isn't settled, since its levels aren't, so these numbers are only for information. The atoms then move, by 1.6 amu^½ Å in mass-weighted distance, and give 0.62 eV to phonons, so the emission peaks at 2.67 eV. Of that relaxation, 0.32 eV is the correction for the cell's size, mostly for the ions' polarisation beyond it. The motion and its forces are only those within the cell. By the forces that set off that motion, the phonons' mean energy is 93 meV, and so the Huang–Rhys factor is 6.7. That makes the band 0.57 eV wide at half its height in the cold, and 0.58 eV at 300 K. The two states' parabolas cross 2.9 eV up, which is the classical barrier to capture without light. Any error in HSE06's gap passes into these energies.", "At a charge of +2 at least one starting structure didn't settle, or rearranged the whole cell, and is left out. Where Rh has a partly filled d or f shell, its levels are less sure, since r²SCAN misplaces such a shell."], "on_the_method": {"known_error": "This sort of defect wasn't checked systematically, but donors' levels deeper than 0.1 eV were 0.4 eV from measured ones on average, and anion vacancies' 0.6 eV; formation energies were 0.5 eV off for Schottky and Frenkel pairs, nearly all in halides, and a like calculation of neutral oxygen vacancies was 0.8 eV off."}}, "run_times": {"this_property": ["Our DFT code, r²SCAN single point (32 atoms, 3×3×3 k-mesh): 12 s on 4 vCPUs (AMD EPYC).", "Our DFT code, HSE06 single point with band energies (32 atoms, 3×3×3 k-mesh, bands at 2 k-points): 1.7 min on 16 vCPUs (AMD EPYC).", "Our DFT code, r²SCAN single point with band energies (32 atoms, 4×4×4 k-mesh, bands at 4 k-points): 8 s on 16 vCPUs (AMD EPYC).", "Our DFT code, r²SCAN DFPT Γ-point phonons, permittivity and Born charges with their ground state (32 atoms, 54 k-points, further k-points of its own for the field's response): 95 s on 16 vCPUs (AMD EPYC).", "pydefect, finite-size charge corrections, 15 runs: 2 to 4 s each on 4 vCPUs, summing to 39 s.", "Its runs, timed or not, include those on the perfect crystal, and any on an element, but not those behind its hull of competing phases."]}}